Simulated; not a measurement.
{"formula": "NiPdSe4", "space_group": "P2/m", "property": "optical response and colour of a metal", "method": {"name": "r²SCAN+rVV10", "program": "dft", "known_error": "In our tests on 21 metals, its reflectance near 633 nm missed the measured one by 4 percentage points in the median, but by 19 to 28 in copper, TiN and AuAl₂, and in an earlier test by 38 in VN."}, "notes": ["The spectrum is that of independent particles, without local fields or spin–orbit coupling. The free electrons' damping isn't calculated, but taken as 0.1 eV. The transitions between bands are smeared by 0.1 eV, and their lifetimes, which would smooth peaks and dips, are left out.", "A reflectance is a flat surface's at normal incidence, and the colour is that of its mirror reflection in daylight. They and ε are means over polarisations. The film is free-standing and has that mean ε, and the sunlight is AM1.5G. The sphere is far smaller than the wavelength, and a value for a range is a mean over photon energy.", "Local fields would change ε most for light polarised perpendicular to its layers.", "The lowest plasmon is taken as the first energy at which ε₁ rises through zero with an ε₂ under 2, or under 5 if that zero is sharp. The strongest peak of energy loss can lie far higher. Over 8 eV ε₁ often grazes zero, so the plasmon can be many eV wide, and another zero could have counted. Its energy hasn't been tested against measurement."], "structure": {"cell": {"a": 4.921, "b": 3.64, "c": 6.351, "beta": 89.53}, "sites": [["Ni", "1a", 0, 0, 0], ["Pd", "1f", 0, 0.5, 0.5], ["Se", "2m", 0.2603, 0, 0.6799], ["Se", "2n", 0.2503, 0.5, 0.1526]], "relaxed_in": "r²SCAN+rVV10", "starting_structure": "a calculated one from the Alexandria database"}, "values": {"unscreened_plasma_energy_of_free_electrons_eV": 4.27, "least_unscreened_plasma_energy_over_polarisations_eV": 4.05, "polarisation_of_plasmon_and_onset": "none, as they are those of the mean ε", "lowest_plasmon_eV": 21.0, "interband_onset_eV": null, "reflectance_percent": {"450 nm": 64, "550 nm": 67, "633 nm": 64, "650 nm": 64}, "permittivity_at_633_nm": {"ε1": -7.7, "ε2": 27}, "interband_ε2": {"0.5 eV": 53, "0.75 eV": 44, "1 eV": 40, "1.25 eV": 37, "1.5 eV": 31, "2 eV": 27, "3 eV": 9.1, "5 eV": 3.2}, "plasmonic_quality_−ε1/ε2_at_633_nm": 0.28, "colour_CIELAB": {"L*": 85, "a*": -2, "b*": 2, "C*": 2}, "sunlight_absorbed_by_an_opaque_piece_percent": 35, "daylight_through_a_10_nm_film_percent": 19, "width_of_hyperbolic_range_eV": 0.0, "absorption_of_a_small_sphere_in_water_um2_per_um3": {"400 to 700 nm": 16, "700 to 1350 nm": 4.2}, "mean_interband_ε2_from_800_to_2500_nm": 40}, "ground_state": {"method": "r²SCAN+rVV10", "program": "dft", "energy_above_hull_meV_per_atom": 12, "magnetic_order": "none"}, "notes_on_the_results": {"notes": ["The free electrons' plasma energy is 4.27 eV (4.5 along b, 4.3 at 13° from c and 4.0 at 13° from a). The mean ε₁ first rises through zero at 5.83 eV, but with an ε₂ of 2.2 that is too damped to count as a plasmon. With such a loss a zero counts only if its width is under a fifth of its energy, and this one's width is 2.34 eV. The lowest zero that is sharp, or has little loss, is the plasmon at 21.00 eV.", "The mean ε₂ of the transitions between bands is already over 1 at 0.3 eV, the lowest energy that is looked at, so no onset is given. A clear window, in which it stays under 1 just above the plasmon, is looked for only where the plasmon lies under 5 eV.", "At 633 nm, depending on the polarisation, the reflectance runs from 60 to 68%, a contrast of 8 points.", "Between 0.5 and 5 eV, a small sphere of it in water absorbs with its most prominent peak at 4.75 eV, where its cross-section for each volume is 127 μm² per μm³ and ε is −2.0 + 2.8i for the polarisation that absorbs most. The sphere's plasmon needs ε₁ near −3.5 and a small ε₂.", "From 5.53 eV to 6.37 eV, ε₁ is negative for one polarisation and positive for another, and that is the widest of several such stretches. But to count as hyperbolic it has to be larger in size than ε₂ in both, and no such range is 0.05 eV wide. Within that stretch it comes nearest at 5.95 eV, where ε is −1.3 + 2.4i along a and 1.1 + 1.9i along b."]}, "run_times": {"this_property": ["r²SCAN+rVV10 single point with independent-particle optics (6 atoms, 540 k-points, 270-point k-mesh for the optics, 96 bands, k·p interpolation between the k-points): 85 s on 4 vCPUs (AMD EPYC)."]}}